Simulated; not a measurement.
{"material": "amorphous SiO₂/largely crystalline HfO₂ with an oxide layer of 50% Cs and 50% Tl", "family": "dipole layers between amorphous silica and largely crystalline hafnia", "design": {"dopant": "Tl", "codopant": "Cs", "share": 50}, "added_cations_1e14_per_cm2": {"Cs": 3.63, "Tl": 3.63}, "method": "Learned potentials made this structure. NEP89 quenched the two films, and PET-MAD relaxed them, and then, with every mass set to 25 u, melted the middle of the stack at 5000 K, held it at 3200 K for 4.5 ps, cooled it to 1400 K in 9 ps and then to 100 K, and relaxed it. r²SCAN at 500 eV (PAW, Γ point, dipole correction) then relaxed it for up to 12 steps, towards 0.12 eV/Å. Atoms tagged 0 stayed where the potentials put them, and those tagged 2 moved as one body. The undoped stacks' and crystalline oxides' values were calculated beforehand in the DFT code, with the same PAW files. A threshold shift is the vacuum step of a blank, which is the same stack with a layer of HfO₂, less this stack's.", "check_against_measurements": "This method missed its check: for six elements, differences between mean shifts were 0.32 V off, where 0.25 was allowed and predicting no change gives 0.44. That supports a large change's direction, and not its size. The other quantities are unchecked. No measured shift was compared for Cs. No measured shift was compared for Tl.", "limits": "There is no silicon channel, gate metal or fixed charge, and the layer was put at the interface by hand. The potentials have no explicit long-range electrostatics. PET-MAD's energies favour large dipoles more than r²SCAN's do, so it probably exaggerates differences between layers. The slab's free faces can set its gap. The melt's height is fixed by an assumed volume for each oxide, which the added thickness mostly repeats.", "note": "This is one small glass. Its step scatters from glass to glass by 0.6 to 1.2 V, depending on the layer, so only the mean of many is a prediction. A state's shares are as the DFT code divides it among the atoms, and another division would give other shares.", "zero_of_the_shifts": "The blank only adds HfO₂ to HfO₂, which should shift nothing, yet its vacuum step lies 0.26 ± 0.05 V from that of the stack with no layer, for an unknown cause. So the zero of these shifts is unsure by about that much, and those from the blank were mostly more negative than the measured ones.", "threshold_shift_of_all_cells_V": {"mean": -1.722, "standard_error": 0.103, "cells": 122, "mean_from_the_stack_with_no_layer": -1.457}, "r2SCAN": {"vacuum_step_hafnia_less_silica_eV": 0.014, "slab_gap_eV": 3.357, "highest_filled_state_shares": {"Si": 0.0, "O": 0.61, "Hf": 0.03, "Tl": 0.35, "Cs": 0.02}, "lowest_empty_state_shares": {"Si": 0.11, "O": 0.49, "Hf": 0.01, "Tl": 0.31, "Cs": 0.07}, "threshold_shift_V": -1.41, "largest_force_left_eV_per_angstrom": 0.083, "dopants": {"Cs": {"effective_coordination_number": 5.03, "oxygen_bond_angstrom": 3.037, "share_of_its_oxygens_on_Si": 0.5, "share_of_its_oxygens_on_Hf": 0.5}, "Tl": {"effective_coordination_number": 2.75, "oxygen_bond_angstrom": 2.484, "share_of_its_oxygens_on_Si": 0.2, "share_of_its_oxygens_on_Hf": 0.8}}, "Si_O_Si_bridges": 48, "oxygens_on_one_Si": 1, "O_O_bonds": 0}, "structure_from_the_learned_potentials": {"cell_angstrom": [10.5, 10.5, 30.0], "elements": "Si O O Si O O O O O O O O O O Si O O O O Si O Si O Si O O O Si O O Si O Si Si O O O O O Si O O Si Si Si Si Si O O O O O O Si Si O O O Si Si Si Si O O O O O O Si Si O O O O Hf O O Hf Hf O O Hf O O O O O Hf Hf O O Hf Hf O O Hf O O O O O Hf O O O Hf Hf Hf O O Hf O O O Hf O O O O O O O O Hf O Hf Hf Hf Hf O O O O O O O O Hf Hf Hf Hf O O O Tl Tl Cs Tl O Tl O Cs O O Cs Cs", "tags": "100111110011010010000000101011011001100100010100000110010011110011111001221221222221111112221121211121212221121212221122112211212111221212221111111111111111", "positions_angstrom": [[5.341, 5.223, 10.005], [6.033, 1.217, 6.404], [3.886, 8.082, 8.72], [3.099, 4.209, 11.708], [1.282, 1.062, 12.116], [0.475, 6.52, 11.955], [10.298, 0.316, 9.962], [6.768, 4.539, 10.532], [4.447, 2.524, 8.131], [1.002, 2.716, 5.368], [3.349, 2.784, 12.475], [7.687, 2.225, 11.389], [8.086, 0.843, 8.09], [1.514, 7.825, 9.874], [3.244, 1.565, 8.661], [6.092, 9.52, 7.937], [1.483, 4.142, 11.459], [9.304, 9.105, 8.139], [6.905, 5.936, 6.133], [1.547, 9.244, 5.971], [5.449, 5.414, 8.383], [9.769, 4.477, 8.6], [0.288, 3.91, 7.5], [2.596, 6.413, 6.094], [6.509, 0.161, 12.485], [10.462, 9.365, 5.692], [7.918, 10.159, 10.348], [6.982, 0.121, 7.107], [3.507, 5.391, 12.688], [4.032, 4.3, 10.366], [2.14, 1.703, 5.982], [9.23, 4.457, 11.701], [4.449, 6.902, 12.449], [4.805, 9.402, 8.908], [7.857, 9.764, 6.038], [8.899, 3.352, 9.379], [2.936, 7.674, 12.093], [8.753, 5.523, 7.91], [1.642, 5.239, 5.496], [2.818, 1.435, 11.759], [5.622, 3.816, 6.232], [9.032, 7.354, 6.076], [8.516, 5.862, 6.346], [7.816, 0.636, 11.656], [4.952, 2.414, 6.58], [0.127, 0.077, 11.571], [9.152, 8.893, 6.504], [4.192, 6.049, 6.075], [2.104, 0.169, 5.43], [2.278, 7.878, 5.389], [9.487, 4.816, 5.485], [2.811, 1.771, 10.18], [0.58, 9.066, 11.916], [5.515, 5.344, 6.748], [2.284, 7.912, 8.472], [5.31, 9.617, 10.399], [2.138, 6.531, 7.649], [2.01, 1.713, 7.618], [8.961, 10.378, 9.095], [1.468, 7.762, 11.492], [0.202, 5.087, 11.25], [8.103, 3.652, 10.761], [3.814, 0.082, 8.498], [1.738, 9.137, 7.575], [0.08, 5.351, 9.676], [9.243, 0.375, 12.417], [5.165, 6.552, 10.931], [3.819, 0.271, 12.216], [5.138, 9.879, 11.966], [0.465, 4.179, 5.91], [3.65, 2.209, 5.633], [5.12, 8.5, 12.723], [7.31, 10.084, 24.566], [2.062, 3.073, 24.583], [7.701, 8.253, 20.444], [2.062, 10.078, 24.571], [4.506, 6.57, 24.632], [2.227, 8.59, 20.554], [5.934, 3.073, 23.092], [9.75, 3.077, 24.629], [7.31, 3.08, 24.559], [0.689, 10.078, 23.1], [9.751, 6.58, 24.623], [8.773, 6.556, 20.788], [10.31, 3.204, 16.868], [1.82, 8.774, 15.685], [3.379, 2.834, 20.393], [7.332, 1.191, 20.377], [7.456, 4.953, 20.406], [2.062, 6.58, 24.582], [4.506, 3.068, 24.627], [0.692, 3.08, 23.108], [2.379, 4.555, 20.544], [9.17, 4.643, 19.28], [10.075, 4.828, 22.814], [2.587, 8.109, 17.304], [2.098, 8.326, 22.62], [0.854, 10.112, 21.01], [9.854, 10.254, 17.056], [6.148, 9.986, 20.991], [7.346, 8.328, 22.615], [10.309, 6.383, 19.251], [10.073, 8.329, 22.808], [1.182, 6.667, 20.782], [2.101, 4.83, 22.627], [8.604, 8.328, 24.197], [3.354, 1.321, 24.205], [10.102, 10.139, 18.978], [0.814, 6.789, 17.5], [7.348, 4.836, 22.61], [2.108, 1.367, 20.556], [4.505, 10.07, 24.63], [6.56, 5.174, 18.641], [9.751, 10.078, 24.622], [8.601, 1.328, 24.194], [7.345, 1.329, 22.608], [8.911, 1.671, 19.174], [6.198, 6.596, 20.91], [10.074, 1.331, 22.81], [4.818, 1.321, 22.808], [6.145, 0.908, 18.788], [6.666, 3.09, 20.87], [4.824, 4.824, 22.817], [3.354, 8.32, 24.205], [8.635, 10.057, 20.482], [5.148, 6.55, 18.861], [8.602, 4.828, 24.197], [4.967, 9.825, 19.159], [5.936, 10.074, 23.097], [0.809, 3.023, 20.994], [3.936, 9.704, 17.459], [1.072, 1.303, 18.837], [2.098, 1.333, 22.62], [4.822, 8.322, 22.814], [9.293, 8.157, 18.963], [7.311, 6.579, 24.576], [6.367, 8.323, 18.84], [0.692, 6.579, 23.105], [5.94, 6.574, 23.102], [3.357, 4.821, 24.21], [10.368, 3.046, 18.763], [4.129, 6.759, 17.117], [3.429, 10.337, 20.428], [1.247, 4.622, 18.918], [10.026, 8.176, 15.803], [4.932, 4.527, 14.658], [4.56, 3.036, 17.864], [1.545, 0.736, 16.107], [3.795, 7.998, 19.54], [1.465, 4.775, 16.188], [1.37, 8.967, 18.795], [7.991, 1.728, 16.186], [5.481, 6.404, 13.641], [3.917, 5.353, 19.764], [7.976, 7.4, 12.164], [6.063, 8.52, 15.627]]}, "structure_after_r2SCAN": {"cell_angstrom": [10.5, 10.5, 30.0], "elements": "Si O O Si O O O O O O O O O O Si O O O O Si O Si O Si O O O Si O O Si O Si Si O O O O O Si O O Si Si Si Si Si O O O O O O Si Si O O O Si Si Si Si O O O O O O Si Si O O O O Hf O O Hf Hf O O Hf O O O O O Hf Hf O O Hf Hf O O Hf O O O O O Hf O O O Hf Hf Hf O O Hf O O O Hf O O O O O O O O Hf O Hf Hf Hf Hf O O O O O O O O Hf Hf Hf Hf O O O Tl Tl Cs Tl O Tl O Cs O O Cs Cs", "tags": "100111110011010010000000101011011001100100010100000110010011110011111001221221222221111112221121211121212221121212221122112211212111221212221111111111111111", "positions_angstrom": [[5.335, 5.217, 10.023], [6.033, 1.217, 6.404], [3.886, 8.082, 8.72], [3.07, 4.2, 11.688], [1.278, 1.052, 12.102], [0.476, 6.504, 11.948], [10.285, 0.327, 9.958], [6.77, 4.53, 10.512], [4.447, 2.524, 8.131], [1.002, 2.716, 5.368], [3.325, 2.788, 12.473], [7.675, 2.212, 11.359], [8.086, 0.843, 8.09], [1.519, 7.82, 9.872], [3.244, 1.565, 8.661], [6.092, 9.52, 7.937], [1.457, 4.098, 11.405], [9.304, 9.105, 8.139], [6.905, 5.936, 6.133], [1.547, 9.244, 5.971], [5.449, 5.414, 8.383], [9.769, 4.477, 8.6], [0.288, 3.91, 7.5], [2.596, 6.413, 6.094], [6.5, 0.16, 12.48], [10.462, 9.365, 5.692], [7.904, 10.146, 10.339], [6.982, 0.121, 7.107], [3.383, 5.435, 12.611], [4.037, 4.274, 10.358], [2.14, 1.703, 5.982], [9.226, 4.436, 11.688], [4.376, 6.887, 12.481], [4.805, 9.402, 8.908], [7.857, 9.764, 6.038], [8.899, 3.346, 9.361], [2.911, 7.745, 12.115], [8.753, 5.523, 7.91], [1.642, 5.239, 5.496], [2.816, 1.43, 11.767], [5.622, 3.816, 6.232], [9.032, 7.354, 6.076], [8.516, 5.862, 6.346], [7.803, 0.624, 11.648], [4.952, 2.414, 6.58], [0.111, 0.078, 11.571], [9.152, 8.893, 6.504], [4.192, 6.049, 6.075], [2.104, 0.169, 5.43], [2.278, 7.878, 5.389], [9.487, 4.816, 5.485], [2.818, 1.752, 10.179], [0.542, 9.06, 11.892], [5.515, 5.344, 6.748], [2.284, 7.912, 8.472], [5.298, 9.622, 10.398], [2.138, 6.531, 7.649], [2.01, 1.713, 7.618], [8.952, 10.374, 9.104], [1.448, 7.764, 11.498], [0.196, 5.076, 11.24], [8.1, 3.641, 10.747], [3.814, 0.082, 8.498], [1.738, 9.137, 7.575], [0.069, 5.362, 9.665], [9.229, 0.381, 12.409], [5.154, 6.524, 10.974], [3.821, 0.265, 12.225], [5.136, 9.86, 11.973], [0.465, 4.179, 5.91], [3.65, 2.209, 5.633], [5.134, 8.475, 12.718], [7.068, 9.47, 24.715], [1.82, 2.459, 24.732], [7.445, 7.65, 20.593], [1.82, 9.464, 24.72], [4.263, 5.956, 24.781], [1.97, 7.98, 20.703], [5.692, 2.459, 23.241], [9.507, 2.463, 24.778], [7.067, 2.467, 24.708], [0.447, 9.465, 23.249], [9.509, 5.966, 24.772], [8.512, 5.942, 20.933], [10.024, 2.624, 17.05], [1.571, 8.16, 15.836], [3.123, 2.227, 20.487], [7.067, 0.586, 20.529], [7.188, 4.336, 20.552], [1.82, 5.966, 24.731], [4.263, 2.454, 24.776], [0.449, 2.466, 23.258], [2.134, 3.95, 20.686], [8.904, 4.013, 19.452], [9.832, 4.214, 22.963], [2.332, 7.529, 17.459], [1.856, 7.712, 22.769], [0.595, 9.503, 21.151], [9.598, 9.663, 17.225], [5.894, 9.375, 21.133], [7.104, 7.714, 22.764], [10.046, 5.76, 19.429], [9.831, 7.715, 22.957], [0.926, 6.05, 20.939], [1.859, 4.217, 22.776], [8.362, 7.714, 24.346], [3.112, 0.707, 24.354], [9.847, 9.539, 19.161], [0.558, 6.188, 17.662], [7.106, 4.222, 22.76], [1.866, 0.757, 20.708], [4.263, 9.457, 24.779], [6.292, 4.547, 18.777], [9.509, 9.464, 24.772], [8.359, 0.714, 24.343], [7.103, 0.715, 22.757], [8.662, 1.064, 19.344], [5.935, 5.986, 21.032], [9.831, 0.718, 22.959], [4.576, 0.708, 22.957], [5.88, 0.307, 18.932], [6.409, 2.479, 21.019], [4.581, 4.21, 22.966], [3.112, 7.706, 24.354], [8.373, 9.453, 20.642], [4.911, 5.951, 18.992], [8.359, 4.214, 24.346], [4.701, 9.224, 19.338], [5.694, 9.46, 23.246], [0.568, 2.407, 21.135], [3.613, 9.171, 17.658], [0.829, 0.692, 18.983], [1.856, 0.719, 22.769], [4.58, 7.708, 22.963], [9.046, 7.555, 19.137], [7.069, 5.966, 24.725], [6.109, 7.73, 18.978], [0.45, 5.965, 23.254], [5.698, 5.96, 23.251], [3.115, 4.208, 24.359], [10.125, 2.434, 18.948], [3.932, 6.222, 17.202], [3.172, 9.714, 20.61], [0.978, 4.025, 19.077], [9.757, 7.583, 16.035], [4.497, 4.677, 15.045], [4.256, 2.422, 17.937], [1.248, 0.126, 16.236], [3.536, 7.385, 19.676], [1.049, 4.219, 16.28], [1.112, 8.358, 18.949], [7.728, 1.211, 16.41], [5.264, 6.39, 13.771], [3.63, 4.76, 19.838], [7.893, 7.25, 12.49], [5.75, 8.347, 15.814]]}, "run_times": ["melt and quench of 2 cells with the learned potential PET-MAD, 64 runs (156 atoms): 1,880 to 4,487 s each on 4 vCPUs (AMD EPYC, Intel Xeon).", "r²SCAN relaxation, 124 runs (156 atoms): 123 to 1,184 s each on 16 vCPUs (AMD EPYC, Intel Xeon).", "HSE06 single point, 4 runs (156 atoms): 455 to 1,571 s each on 16 vCPUs (AMD EPYC, Intel Xeon)."]}